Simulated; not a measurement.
{"formula": "La3NiAlS7", "space_group": "P6_3", "property": "barrier to an ion's migration", "of": {"ion": "Ni", "charge": 2, "mechanism": "vacancy", "path": "the easiest"}, "method": {"name": "r²SCAN in a supercell, on paths from nudged elastic bands in the learned potential PET-OMat", "program": "The DFT code, with UPET 0.3.1 and ASE 3.30 for the paths", "known_error": "For doubly charged ions in magnets we have compared only two barriers with measurements, and r²SCAN+U was within the measured range for Co in CoO, and 0.4 eV above it for Ni in NiO, where half of that came from a saddle that ended in a higher electronic state."}, "notes": ["The barrier is the least energy, above the lowest form of one isolated vacancy, at which the hops that were found join into an endless path. The energy to make the vacancy, its binding to other defects, and zero-point motion are left out.", "The potential's own figures come from structures that the learned potential PET-OMat relaxed and DFT didn't. The potential was trained on PBE, and has no notion of charge.", "Within one search, any second potential only recalculates the energies, with no atom moved, and its figures aren't given here.", "The search follows a limited number of forms and hops, and can miss a lower path.", "Fixed settings of the search for hops, unless a run says otherwise: BFGS relaxes the defect's forms to 0.015 eV/Å or for 150 steps, whichever comes first. Each hop is first relaxed halfway along, in up to 5 of the roomiest ways past the atoms in between. Only hops that may bear on a barrier, and a few more, get a band, by one of those ways. Another way gets one only if its middle lies below that band's top, so a lower way can be missed. A band starts with 5 to 9 images between its ends, and has springs of 1 eV/Å² and the improved tangent. FIRE moves it to 0.3 eV/Å or for 25 steps, and then, with its top image climbing and looser limits for the others, to 0.04 eV/Å or for 80 steps. A band that passes a resting place is split there. A top image that hasn't settled is then moved on its own, by BFGS. A hop is given up if its ends relax to other places, if over 0.12 eV/Å is left on its top image, or if an atom jumps over 2.2 Å between images. In a larger cell BFGS relaxes each form and saddle to 0.01 eV/Å or for 110 steps, with a saddle kept from moving along its unstable mode, or along its band if none is found. It counts as lost there if its fastest atom's distance to one of its 4 nearest neighbours changes by over 0.3 Å. Any band still running 120 minutes into the search is stopped, and so is any relaxation at 180 minutes.", "Fixed settings of the denser bands in PET-OMat: up to 12 hops that still have no saddle, and may decide the easiest path or the barrier that was asked for, get such bands from two starts, and keep the lower. Those have 7 to 35 images between their ends, whatever number the run has set, and springs of 5 eV/Å². FIRE moves them whole for up to 250 steps, and only then do their top images climb, by BFGS. They are given up 220 minutes into the search, and in this potential the search's other two limits on time are 180 minutes longer than usual.", "Fixed settings of DFT's correction of a hop: it takes up to 10 quasi-Newton steps, which start from the potential's force constants and move no atom over 0.2 Å. They end once the next is predicted to change the energy by under 0.02 eV, or 0.06 after the last that is allowed, and that change is added. A saddle whose first forces reach 0.15 eV/Å (rms) is also tested by a step off it, if any step is left.", "The remaining notes are on the crystal's structure and ground state.", "r²SCAN can choose the wrong magnetic order, or give one to a crystal that really has none."], "caution": "Some of these results are doubtful; see the notes after them.", "values": {"barrier_eV": 0.82, "path_crosses_the_crystal": "along c", "hops_calculated_in_DFT": [{"between": "two Ni sites", "length_Å": 3.06, "direction": "along c", "saddle_above_the_lowest_form_eV": 0.82}], "neighbours_of_the_moving_ion": {"at_the_limiting_saddle": "3 S at 2.18 Å", "nearest_other_atom_there": "La at 3.33 Å", "nearest_S_there_had_they_not_moved": "1.97 Å", "nearest_S_when_it_is_on_its_lattice_site": "6 at 2.46 to 2.53 Å"}, "by_the_learned_potential_alone": {"barrier_without_size_correction_eV": null, "energies_along_the_limiting_hop_without_size_correction_eV": [0.01, 0.28, 0.63, 0.58, 0.48, 0.19, 0.01], "limiting_hop_bows_by_Å": 0.0}}, "structure": {"cell": {"a": 10.134, "c": 6.13}, "sites": [["La", "6c", 0.1439, 0.3736, 0], ["Ni", "2a", 0, 0, 0.3053], ["Al", "2b", "1/3", "2/3", 0.4229], ["S", "2b", "1/3", "2/3", 0.7846], ["S", "6c", 0.0875, 0.2227, 0.5644], ["S", "6c", 0.0999, 0.579, 0.2793]], "relaxed_in": "r²SCAN", "starting_structure": "a calculated one from the Materials Project"}, "ground_state": {"method": "r²SCAN", "program": "dft", "energy_above_hull_meV_per_atom": 0, "magnetic_order": "antiferromagnetic"}, "notes_on_the_results": {"notes": ["The supercell has 48 atoms and repeats every 10.1 Å, with the crystal's lattice held. The vacancy is made by removing Ni²⁺, against a uniform background charge, so no polaron goes with it.", "The barrier isn't corrected for the strain between the defect and its periodic copies, which is often worth 0.1 eV. The potential's correction, from a cell of 288 atoms (17.6 Å), wasn't applied, since its energies shift there against each other by up to 0.19 eV, which is more than strain would explain, so the cell's size may matter more than usual. With the larger cell's energies, the potential's own barrier would go from 0.63 to 0.44 eV. No elastic band was run there, and its forms and saddles were only relaxed again, so one of them may have turned into another.", "The supercell's net moment is 2.0 μB with the vacancy at rest, and 2.0 at the saddle, where the moving Ni has 1.3. Each was started from one pattern of spins, and other states of the spins or orbitals, which weren't searched, could shift the barrier. Hops that differ only in the spins of their two sites count as one, so another of them may be lower.", "On the potential's vacancy and saddle, r²SCAN found forces of 0.48 eV/Å (rms). Relaxing them in r²SCAN moved atoms by up to 0.44 Å. That took 2 steps for the vacancy and 4 steps for the saddle.", "No barrier is given for all three directions, since Ni's sites don't join up in all three directions by hops of up to 6.3 Å, the longest that the search follows.", "The potential's own barrier has no value, since the top of a hop that may decide the barrier changes from 0.63 to 0.44 eV between supercells of 48 and 288 atoms. Taken as they stand, its energies give 0.63 eV in this supercell. PET-OMat takes no spins as input, and learned mostly from parallel ones.", "The remaining notes are on the crystal's structure and ground state.", "Without a U, the gap in r²SCAN of a compound with moments on an open d shell can be several times too narrow."]}, "run_times": {"this_property": ["The learned potential PET-OMat, relaxations and nudged elastic bands for a vacancy's hops, then single points of the smaller cell in MACE-MPA-0 (47 atoms, at least 1 path, minima and saddles relaxed again with 287 atoms): 2.0 min on 16 vCPUs (AMD EPYC).", "The learned potential PET-OMat, finite-difference Hessian to precondition DFT's steps, 2 runs (47 atoms): 34 s each on 4 vCPUs (AMD EPYC).", "r²SCAN single point, 9 runs (47 atoms, 1 k-point, spin-polarised, charged cell): 30 to 55 s each on 4 vCPUs (AMD EPYC), summing to 6.3 min.", "Together these used 62 vCPU-minutes."]}}